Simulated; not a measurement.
{"formula": "Zn3O(SO4)2", "space_group": "Cmcm", "property": "Bader charges", "method": {"name": "r²SCAN, with Bader's analysis of the density", "program": "our DFT code", "known_error": "In our tests on over 100 crystals, our DFT code's and VASP's mean charges of an element differed by 0.01 e in the median, and by about 0.3 e at most, in perchlorates, where our DFT code's match a calculation with all the electrons."}, "notes": ["Sites are numbered by element in the order of the structure's list, and are given only where an element's atoms differ by 0.05 e or more.", "A Bader charge is not an oxidation state: in a salt it's usually smaller, and in an alloy it also counts how the atoms share the space.", "Our own script averages the atoms' charges, and gives any maximum of the density on a bond between two like atoms of a non-metal or metalloid to those atoms.", "The remaining notes are on the crystal's structure and ground state.", "The gap in r²SCAN is typically 20 to 30% too narrow, by our tests."], "values": {"mean_charges_e": {"Zn": 1.44, "S": 4.12, "O": -1.4}, "charges_of_unlike_sites_e": {"Zn1": 1.41, "Zn2": 1.46, "O1": -1.25, "O2": -1.41, "O3": -1.41, "O4": -1.42}, "mean_basin_volumes_Å3": {"Zn": 9.8, "S": 3.5, "O": 15.1}}, "structure": {"cell": {"a": 14.119, "b": 7.375, "c": 6.653}, "sites": [["Zn", "4a", 0, 0, 0], ["Zn", "8g", 0.121, 0.2591, 0.25], ["S", "8g", 0.1463, 0.6956, 0.25], ["O", "4c", 0, 0.1257, 0.25], ["O", "8g", 0.0996, 0.5176, 0.25], ["O", "8g", 0.2492, 0.6677, 0.25], ["O", "16h", 0.1158, 0.2001, 0.5702]], "relaxed_in": "r²SCAN", "starting_structure": "a calculated one from the Materials Cloud three-dimensional crystals database, as copied in the data set Massive Atomic Diversity"}, "ground_state": {"method": "r²SCAN", "program": "our DFT code", "energy_above_hull_meV_per_atom": 7, "magnetic_order": "none"}, "run_times": {"this_property": ["Our DFT code, r²SCAN single point with Bader charges (28 atoms, 120 k-points): 16 s on 16 vCPUs (AMD EPYC)."]}}